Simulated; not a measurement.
{"formula": "Fe3Ga", "space_group": "P6_3/mmc", "property": "magnetic moments under pressure", "method": {"name": "r²SCAN, from cells of slightly less and more volume with the shape and atoms relaxed, at 0 K", "program": "dft", "known_error": "In our tests of r²SCAN on three strongly magnetic metals, the net moment's fall with pressure was within 12% of the measured one in two of them, but three times too small in YFe₂, and in 29 crystals whose d ln m/d ln V was 1 or more, another meta-GGA found no magnetic order in half, and typically differed by a factor of two in the rest."}, "notes": ["The remaining notes are on the crystal's structure and ground state.", "A real form can lie above another if it is made at high pressure or temperature. DFT can also misrank two forms, as r²SCAN puts rutile above anatase, and hcp Co above bcc.", "r²SCAN puts the magnetic metals Cr, Fe and Co too low in energy beside many of their compounds, so one that has been made can seem unstable, most of all where that element is among its competing phases.", "r²SCAN can give a metal moments that are too large, or that the real one lacks, and can choose the wrong order."], "caution": "Some of these results are doubtful; see the notes after them.", "values": {"log_moment_slope_with_log_volume": 0.65, "hydrostatic_bulk_modulus_GPa": 152}, "structure": {"cell": {"a": 5.162, "c": 4.228}, "sites": [["Fe", "6h", 0.8405, 0.681, 0.25], ["Ga", "2c", "1/3", "2/3", 0.25]], "relaxed_in": "r²SCAN", "starting_structure": "a calculated one from the Materials Project"}, "ground_state": {"method": "r²SCAN", "program": "dft", "energy_above_hull_meV_per_atom": 38, "magnetic_order": "ferromagnetic"}, "notes_on_the_results": {"notes": ["With 2% less and more volume (steps of 0.02 in ln V), and the shape and atoms relaxed, in the same magnetic order, the pressure changes by +3.23 and −2.84 GPa, which is a bulk modulus of 152 GPa. Each 1% of volume changes a by 0.35% and c by 0.30%.", "The integral of the spin density's size, which is 2.11 μB per atom, changes by −1.25% when squeezed and by +1.36% when stretched, so d ln m/d ln V is 0.65. The net moment changes by −0.075 and +0.086 μB per formula unit.", "Its elastic constants didn't settle whether the structure is mechanically stable, and these results are for it with its symmetry kept.", "The remaining notes are on the crystal's structure and ground state.", "The crystal lies 38 meV per atom above another structure of this formula, a measured one (COD 1525358) in space group Pm-3m."]}, "run_times": {"this_property": ["r²SCAN relaxation in a fixed cell, 7 runs (8 atoms, 1,200 k-points, spin-polarised): from 17 s (1 step) to 79 s (3 steps) on 16 vCPUs, summing to 5.5 min."]}}